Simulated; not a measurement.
{"formula": "Pb2CdO2Cl2", "space_group": "C2/m", "property": "phonon spectrum", "method": {"name": "harmonic phonons by finite displacements in r²SCAN+rVV10", "program": "The DFT code for the forces and phonopy 4.13 for the interpolation, with our own scripts for the force constants and sums", "known_error": "In our tests of r²SCAN on insulators without moments, the highest optical frequency at Γ, without any longitudinal shift, was typically 1.3% from the measured one (91 crystals) and the entropy at 298 K 1.2% (62), with nine in ten within about 6 and 4%, but one soft polar mode was 30% too low."}, "notes": ["The force constants are from frozen waves at 6 distinct wavevectors, on a superlattice that is at least 7 Å across.", "The LO–TO splitting is from Born charges and ε∞ found by perturbation theory with r²SCAN.", "The optical frequencies at Γ are without the shift of the longitudinal modes.", "The sums over the modes are given whether or not the crystal survives to each temperature, and leave out anharmonicity and thermal expansion.", "An instability between the calculated wavevectors could be missed, as could a weak one to a uniform strain.", "The Debye temperature is that of a Debye spectrum with the same mean frequency, and can lie far from the usual one, which rests on the sound waves.", "The dispersion's lines are in the reciprocal axes of the conventional cell, and run from Γ up to the wave that doubles the primitive cell. A point with * is interpolated, which is least sure for the lowest branches, and can make a real mode imaginary. At ζ = 0 the longitudinal modes have their shift for that direction. On a superlattice under 10 Å across, a low mode with * can be off by half or more, as one was in our test of HfVGe. Here the interpolation may well make the lowest modes too soft.", "Wavevectors q are in the reciprocal axes of the conventional cell.", "The vibrations are calculated without spin–orbit coupling, which can shift them with such heavy atoms.", "The remaining notes are on the crystal's structure and ground state.", "The gap in r²SCAN+rVV10 is typically 20 to 30% too narrow, by our tests.", "With spin–orbit coupling a gap in r²SCAN+rVV10 is usually too narrow, so it needn't be nearer the real one than the gap without."], "caution": "Some of these results are doubtful; see the notes after them.", "structure": {"cell": {"a": 12.288, "b": 3.807, "c": 7.677, "beta": 123.52}, "sites": [["Pb", "4i", 0.183, 0, 0.7587], ["Cd", "2a", 0, 0, 0], ["O", "4i", 0.1947, 0, 0.0688], ["Cl", "4i", 0.432, 0, 0.7014]], "relaxed_in": "r²SCAN+rVV10", "starting_structure": "a calculated one from the Materials Project"}, "values": {"has_imaginary_modes": false, "highest_frequency_cm-1": 522, "optical_frequencies_at_gamma_cm-1": [59, 60, 67, 75, 80, 87, 131, 136, 137, 161, 165, 168, 287, 342, 354, 394, 475, 478], "highest_longitudinal_frequency_at_gamma_cm-1": 522, "frequencies_at_zone_boundary_cm-1": {"q = (0, 0, 1/2)": [16, 29, 41, 57, 58, 68, 73, 82, 82, 131, 132, 143, 167, 177, 183, 286, 343, 353, 430, 484, 499], "q = (1, 0, 0)": [25, 34, 42, 55, 70, 78, 87, 88, 103, 124, 134, 146, 159, 174, 176, 281, 346, 356, 394, 487, 504], "q = (1, 0, 1/2)": [31, 34, 42, 50, 71, 80, 89, 90, 100, 122, 131, 145, 159, 174, 184, 282, 345, 357, 405, 468, 514], "q = (1/2, 1/2, 0)": [42, 58, 60, 76, 76, 85, 88, 99, 113, 128, 147, 159, 164, 172, 179, 299, 305, 377, 381, 456, 476], "q = (1/2, 1/2, 1/2)": [43, 55, 58, 73, 77, 84, 88, 102, 113, 130, 145, 159, 165, 171, 177, 300, 306, 372, 388, 451, 479]}, "dispersion_cm-1": {"(ζ, 0, 0)": {"ζ = 0": [0, 0, 0, 59, 60, 67, 80, 87, 124, 131, 136, 137, 161, 167, 173, 287, 342, 354, 394, 475, 522], "ζ = 1/4*": [2, 12, 22, 56, 59, 67, 83, 88, 124, 129, 135, 139, 160, 169, 173, 286, 343, 353, 394, 476, 520], "ζ = 1/2*": [11, 23, 42, 52, 57, 68, 85, 90, 121, 124, 135, 142, 159, 172, 174, 284, 345, 353, 394, 480, 514], "ζ = 3/4*": [21, 31, 43, 55, 66, 69, 86, 91, 110, 124, 134, 145, 159, 174, 175, 282, 346, 355, 394, 485, 508], "ζ = 1": [25, 34, 42, 55, 70, 78, 87, 88, 103, 124, 134, 146, 159, 174, 176, 281, 346, 356, 394, 487, 504]}, "(0, ζ, 0)": {"ζ = 0": [0, 0, 0, 60, 61, 67, 75, 80, 87, 131, 136, 161, 165, 168, 178, 342, 354, 394, 410, 475, 478], "ζ = 1/4*": [23, 40, 51, 66, 74, 77, 87, 90, 98, 129, 151, 152, 161, 162, 185, 323, 324, 399, 404, 465, 465], "ζ = 1/2*": [50, 53, 58, 72, 76, 87, 92, 102, 105, 131, 147, 158, 165, 175, 176, 299, 305, 377, 383, 454, 478], "ζ = 3/4*": [24, 46, 62, 67, 82, 84, 92, 95, 110, 110, 149, 156, 161, 168, 172, 306, 320, 362, 403, 456, 496], "ζ = 1": [25, 34, 42, 55, 70, 78, 87, 88, 103, 124, 134, 146, 159, 174, 176, 281, 346, 356, 394, 487, 504]}, "(0, 0, ζ)": {"ζ = 0": [0, 0, 0, 59, 60, 67, 76, 84, 87, 131, 136, 137, 161, 167, 199, 287, 342, 354, 432, 475, 502], "ζ = 1/8*": [6, 11, 16, 59, 59, 67, 76, 82, 87, 131, 134, 139, 163, 167, 198, 286, 343, 353, 432, 476, 501], "ζ = 1/4*": [11, 20, 30, 58, 59, 68, 76, 79, 86, 131, 133, 141, 167, 167, 194, 286, 343, 353, 431, 479, 500], "ζ = 3/8*": [15, 27, 39, 57, 58, 68, 74, 79, 84, 131, 132, 143, 167, 172, 188, 286, 343, 353, 430, 483, 499], "ζ = 1/2": [16, 29, 41, 57, 58, 68, 73, 82, 82, 131, 132, 143, 167, 177, 183, 286, 343, 353, 430, 484, 499]}}, "density_of_states": {"bin_width_cm-1": 40, "percent_of_modes": [6, 20, 18, 13, 14, 0, 0, 6, 4, 6, 3, 6, 4]}, "mean_frequency_cm-1": 186, "mean_frequency_by_element_cm-1": {"Pb": 83, "Cd": 117, "O": 376, "Cl": 133}, "debye_temperature_of_the_mean_frequency_K": 357, "widest_gap_cm-1": 80, "branch_groups": [{"branches": 15, "range_cm-1": [0, 201], "kinetic_energy_percent": {"Cl": 39, "Pb": 39, "Cd": 19}}, {"branches": 6, "range_cm-1": [281, 522], "kinetic_energy_percent": {"O": 95}}], "zero_point_energy_meV_per_atom": 34.6, "vibrational_free_energy_meV_per_atom": {"50 K": 33, "100 K": 28, "200 K": 5, "298 K": -28, "600 K": -171, "1000 K": -419}, "vibrational_entropy_J_per_K_mol_atoms": {"50 K": 6.5, "100 K": 15.2, "200 K": 27.8, "298 K": 36.5, "600 K": 53.0, "1000 K": 65.6}, "isochoric_heat_capacity_J_per_K_mol_atoms": {"50 K": 9.4, "100 K": 15.5, "200 K": 20.7, "298 K": 22.7, "600 K": 24.3, "1000 K": 24.7}, "isochoric_specific_heat_at_298_K_J_per_g_K": 0.252, "mean_on_site_force_constant_N_per_m": {"Pb": 122, "Cd": 139, "O": 141, "Cl": 42}, "rms_displacement_along_one_axis_at_298_K_Å": null, "rms_displacement_along_one_axis_at_0_K_Å": null, "rms_displacement_by_axis_at_298_K_Å": null}, "ground_state": {"method": "r²SCAN+rVV10", "program": "dft", "energy_above_hull_meV_per_atom": 0, "magnetic_order": "none"}, "notes_on_the_results": {"notes": ["No mode is imaginary at the wavevectors that were calculated. Between them the interpolation dips to 8i cm⁻¹ in a few modes, which is probably its own error. Calculated directly at q = (1/2, 0, −1/8), where it gave 3i, the lowest mode is 14 cm⁻¹.", "The zone's boundary is listed only where a wave doubles the cell. The softest mode there has 67% of its kinetic energy on Pb and 18% on Cd, and moves the atoms mostly along a.", "The displacements are unsettled and may be far off, and the sums at 50 to 200 K are less sure than the rest, since they rest on the longest waves, which the interpolation makes too soft."]}, "run_times": {"this_property": ["r²SCAN+rVV10 single point, 18 runs (7 atoms): from 14 s (128 k-points) to 29 s (160 k-points) on 4 vCPUs (AMD EPYC), summing to 5.5 min.", "r²SCAN+rVV10 single point, 55 runs: from 6 s (14 atoms, 64 k-points) to 52 s (56 atoms, 20 k-points) on 16 vCPUs (AMD EPYC), summing to 14 min.", "r²SCAN DFPT permittivity and Born charges with their ground state (7 atoms, 108 k-points, further k-points of its own for the field's response): 12 s on 16 vCPUs (AMD EPYC).", "phonopy, phonon spectrum and thermal properties from given force constants (7 atoms): 3 s on 4 vCPUs (Intel Xeon).", "phonopy, phonon density of states from given force constants (7 atoms): 2 s on 4 vCPUs (Intel Xeon).", "phonopy, phonon dispersion from given force constants (7 atoms): 3 s on 4 vCPUs (Intel Xeon).", "Together these used 4.2 vCPU-hours."]}}